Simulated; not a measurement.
{"step": "Mo((CH3)3CN)2(N(CH3)2)* → Mo((CH3)3CN)(N(CH3)2)* + (CH3)3CN*", "face": "Mo₅Si₃(110)", "about": "Part of a network of reactions for the thermal atomic layer deposition of Mo5Si3 on itself. The slab was cut from the crystal at rev-vdW-DF2's lattice (a = 9.661, c = 4.905 Å), and is 6.8 Å thick, with its lowest 39% of atoms held and Si outermost. In rev-vdW-DF2 it had the lowest surface energy of 18 endings of 3 low-index faces that aren't polar, each in its smallest cell, at chemical potentials midway between those of the film's equilibria with its two neighbouring solids. In rev-vdW-DF2's tests of this slab with Cl, CO and an adatom, a finer k-mesh than the energies' moved an energy of adsorption by up to 0.01 eV (0.7%), a wider cell (where the site was the same) by 0.010 eV (0.5%), and more held layers by 0.11 eV (5.8%), where the percentages are of those energies' mean size.", "method": "Plane-wave PAW DFT in our DFT code. rev-vdW-DF2 made the structures and vibrations, from starts that learned potentials proposed, and r²SCAN+rVV10, optB88-vdW and RPBE are single points on those structures. optB88-vdW is close kin to rev-vdW-DF2, so their agreement shows little, and RPBE has no dispersion, so it binds large fragments too weakly. A star marks what is adsorbed. Each fragment is alone in its cell on a clean face, where a film that grows is crowded and rough. Energies are electronic, with no zero-point energy unless they say so. The slab is Mo50Si40, with its lowest 35 atoms held, in a cell of 1.68 nm² by 25 Å, with a dipole correction. Its k-mesh is 2×2 shifted for structures and 3×3 shifted for energies, which are extrapolated from a Gaussian smearing of 0.2 eV. Each energy had a search for lower electronic states. rev-vdW-DF2's also tested for a magnet, and the other methods have spin only where it found one. Wavenumbers are with the slab held still, so by the reduced mass the stretch of a bond to one of its atoms is too low, by up to about half where that atom is much the lighter. Reactants and products are each at their lowest found, and apart, from runs that aren't among those timed here. Atoms count as bonded within 1.22 times the sum of their covalent radii plus 0.1 Å, and hollows of different stacking aren't told apart.", "search": "The learned potential PET-MAD began 18 scans and 40 guesses with the bonds half made, and refined the lowest, which it also tried at 24 other places. Another learned potential climbed from 32 copies of the lowest tops. DFT tried 2 of the lowest paths, and a lower one may exist. Moves between sites and conformers are taken to be faster than the step. One calculator jumped between all these structures, which is the likely cause of any warning on its trajectory's energy.", "known_errors": ["Against 15 barriers of small molecules on Ru, Rh, Ir and NiAl, derived from measurements (three are those of functionals that match molecular beams, one of them RPBE), the mean absolute error was 0.41 eV (46% of the mean size) in rev-vdW-DF2, 0.50 (55%) in r²SCAN+rVV10, 0.35 (39%) in optB88-vdW and 0.16 (18%) in RPBE. On average rev-vdW-DF2 put the 7 from the gas 0.56 eV (77%) too low, the 5 splittings on the surface 0.29 eV (31%) too low and the 3 recombinations 0.28 eV (22%) too high. In rev-vdW-DF2, 29 differences between them of over 0.2 eV (0.87 on average) were 58% off, and 86% had the right sign. So rev-vdW-DF2 missed our pass mark (0.2 eV and 25%, with differences under 50% off and 85% right in sign). RPBE met it. Trends between faces are barely tested. No measured case had a halogen, a precursor or a large ligand, or was on Mo or a silicide.", "In all 26 whole reactions that were checked against tabulated enthalpies (of metal halides, carbonyls and RuO₄), all four methods put the way from the gaseous precursor to the film too far uphill, by a mean 1.6 to 1.9 eV a molecule (47% to 57% of the mean size). Their spread doesn't show this error, and how it's shared among the steps is unknown.", "A random 162 steps were searched again on PET-MAD alone, about three times as hard and from another seed. In rev-vdW-DF2 its top was over 0.1 eV lower (about 14% of a typical barrier) in 24, and that much higher in 11. Only 10 of the lower ones were converged saddles that lead to the products, and those were at most 0.5 eV lower.", "As a test of the program alone, VASP made r²SCAN+rVV10 single points on the same structures for 1099 steps of smaller fragments without spin. Its barriers differed from our DFT code's by a mean 0.004 eV (0.6% of their mean size), and by at most 0.03."], "outcome": "The top is a saddle that was converged on DFT's forces, with a negative curvature along its mode. DFT relaxations from its two sides gave the structures before and after it. Those could stop at 0.05 eV/Å, so either may be a shelf and no true minimum.", "top_above_the_reactants_eV": {"rev-vdW-DF2": 0.16, "r²SCAN+rVV10": 0.05, "optB88-vdW": 0.18, "RPBE": 0.36, "range": "0.31 eV, 165% of their mean size (0.13 eV without RPBE)"}, "reaction_energy_eV": {"rev-vdW-DF2": -1.6, "r²SCAN+rVV10": -1.74, "optB88-vdW": -1.46, "RPBE": -0.98, "range": "0.76 eV, 53% of their mean size (0.28 eV without RPBE)", "signs": "agree"}, "rates": {"about": "By transition-state theory, at kT/h over the highest in free energy of the top and the two sides, with no tunnelling, diffusion or count of equivalent paths. Where two fragments meet, a constant is per site, and is to be multiplied by both coverages. The adsorbate's atoms vibrate harmonically on a rigid slab, with imaginary modes and those under 50 cm⁻¹ raised to that, which understates the entropy of what is loosely bound.", "°C": [200, 300, 400], "forward": {"rev-vdW-DF2_zero_point_change_to_the_top_eV": -0.05, "rev-vdW-DF2_prefactor_over_the_top_at_300_°C_per_s": "6.2e+12", "log10_rate_constant_per_s": {"rev-vdW-DF2": [11.6, 11.9, 12.0], "r²SCAN+rVV10": [12.7, 12.7, 12.8], "optB88-vdW": [11.4, 11.7, 11.9], "RPBE": [9.4, 10.1, 10.5], "range": [3.3, 2.6, 2.3], "range_without_RPBE": [1.3, 1.0, 0.9]}}, "backward": {"rev-vdW-DF2_zero_point_change_to_the_top_eV": 0.02, "rev-vdW-DF2_prefactor_over_the_top_at_300_°C_per_s": "3.8e+13", "log10_rate_constant_per_s": {"rev-vdW-DF2": [-5.4, -2.0, 0.4], "r²SCAN+rVV10": [-5.8, -2.4, 0.0], "optB88-vdW": [-4.1, -1.0, 1.2], "RPBE": [-0.9, 1.6, 3.5], "range": [4.9, 4.0, 3.5], "range_without_RPBE": [1.7, 1.4, 1.2]}}}, "in_rev-vdW-DF2": {"apart": {"Mo((CH3)3CN)2(N(CH3)2)*": "Mo to 3 Mo and 3 Si; N to 2 Mo; N to 1 Si", "Mo((CH3)3CN)(N(CH3)2)*": "Mo to 3 Mo and 3 Si; N to 2 Mo (×2)", "(CH3)3CN*": "N to 2 Mo and 1 Si"}, "along_the_path": {"before": {"eV_against_the_top_on_the_structures_mesh": -0.06, "parting_Mo1–N15_Å": 2.34, "bonded": "Mo to 2 Mo and 3 Si; N to 2 Si; N to 2 Mo"}, "top": {"eV_against_the_top_on_the_structures_mesh": 0.0, "parting_Mo1–N15_Å": 2.74, "bonded": "Mo to 2 Mo and 3 Si; N to 2 Si; N to 2 Mo"}, "after": {"eV_against_the_top_on_the_structures_mesh": -0.46, "parting_Mo1–N15_Å": 3.46, "bonded": "Mo to 3 Mo and 3 Si; N to 1 Mo and 2 Si; N to 2 Mo"}}, "at_the_top": {"bonds_to_the_slab_Å": {"Mo1–Si(s)": [2.37, 2.54, 2.99], "Mo1–Mo(s)": [2.73, 3.17], "N15–Si(s)": [1.82, 1.84], "N29–Mo(s)": [2.17, 2.17]}, "own_bonds_Å": {"C2–C6": 1.53, "C6–C7": 1.53, "C6–C11": 1.53, "C6–N15": 1.51, "C16–C20": 1.53, "C20–C21": 1.53, "C20–C25": 1.53, "Mo1–N29": 2.05, "C20–N29": 1.52, "Mo1–N34": 2.0, "C30–N34": 1.45, "N34–C35": 1.46}, "bader_charge_e": -1.69, "bader_charges_e": {"Mo1": 0.94, "C2": -0.0, "C6": 0.33, "C7": 0.03, "C11": 0.01, "N15": -1.74, "C16": 0.0, "C20": 0.31, "C21": 0.02, "C25": -0.0, "N29": -1.15, "C30": 0.32, "N34": -1.05, "C35": 0.32}, "work_function_eV": {"clean": 4.94, "with_it": 3.91}, "d_band_centre_of_the_bonded_atoms_when_clean_eV": -0.35, "largest_move_of_a_slab_atom_Å": 0.31, "wavenumbers_cm-1": "107i 53 65 84 88 94 112 120 125 132 139 151 170 205 213 221 226 229 235 240 258 262 275 290 300 307 315 329 346 376 384 392 401 454 483 502 511 528 567 602 760 777 838 898 898 903 906 908 931 933 939 1005 1007 1009 1014 1017 1038 1091 1133 1138 1148 1197 1200 1207 1209 1213 1329 1333 1342 1349 1362 1370 1376 1394 1406 1408 1414 1416 1418 1419 1425 1428 1432 1438 1441 1443 1443 1450 1455 1463 2850 2865 2871 2894 2909 2916 2926 2936 2953 2958 2962 2987 2990 2995 2995 2997 3001 3005 3013 3016 3023 3054 3054 3069", "structure_Å": "Mo1 0.00 0.00 0.87; C2 -2.57 4.05 2.25; H3 -3.37 3.33 1.98; H4 -2.48 4.79 1.44; H5 -2.89 4.59 3.16; C6 -1.24 3.34 2.49; C7 -1.43 2.39 3.68; H8 -2.26 1.70 3.49; H9 -1.68 2.98 4.58; H10 -0.53 1.81 3.89; C11 -0.17 4.40 2.80; H12 0.82 3.94 3.00; H13 -0.46 4.98 3.68; H14 -0.06 5.10 1.95; N15 -0.85 2.57 1.26; C16 -2.91 -3.05 2.09; H17 -2.71 -3.98 1.54; H18 -3.28 -3.33 3.09; H19 -3.72 -2.49 1.59; C20 -1.65 -2.20 2.25; C21 -0.60 -3.00 3.03; H22 0.28 -2.39 3.25; H23 -0.29 -3.89 2.46; H24 -1.03 -3.34 3.98; C25 -2.02 -0.96 3.08; H26 -1.13 -0.35 3.28; H27 -2.77 -0.35 2.56; H28 -2.43 -1.27 4.05; N29 -1.06 -1.75 0.92; C30 2.35 -1.16 2.48; H31 2.04 -2.05 1.91; H32 2.41 -1.43 3.55; H33 3.38 -0.88 2.16; N34 1.43 -0.06 2.28; C35 1.87 1.08 3.07; H36 1.27 1.97 2.84; H37 2.93 1.32 2.85; H38 1.79 0.86 4.15; Mo(s) -0.24 1.35 -1.98; Si(s) 1.17 -0.75 -1.05; Mo(s) -1.94 -0.85 -0.84; Si(s) 0.42 2.82 -0.02; Si(s) -1.80 1.58 0.03; Mo(s) -0.51 -3.03 -0.73"}}, "notes": ["Whatever has over nine atoms other than H is in a wider cell than the rest. Each energy is taken against its own cell's clean slab."], "doubts": ["Some of these results are doubtful; see the notes after them."], "notes_on_the_results": {"doubts": ["Mo((CH3)3CN)(N(CH3)2)* has a ligand that touches its Mo only by another atom than the usual N, which is 3.25 Å away."]}, "run_times": ["a search for a fragment's poses with the learned potential PET-MAD (128 atoms): 1,954 s on 16 vCPUs (Intel Xeon).", "a search for a step's saddles with the learned potential PET-MAD (128 atoms): 1,121 s on 16 vCPUs (AMD EPYC).", "rev-vdW-DF2 search for a saddle and its ends in our DFT code, with the learned potential PET-MAD choosing the steps (128 atoms): 1,317 s on 16 vCPUs (AMD EPYC).", "rev-vdW-DF2 relaxation of a slab in our DFT code (90 atoms): 49 s on 16 vCPUs (AMD EPYC).", "rev-vdW-DF2 single point on a slab in our DFT code, with a search for lower electronic states, 3 runs (90 to 128 atoms): 79 to 846 s each on 16 vCPUs (AMD EPYC, Intel Xeon).", "r²SCAN+rVV10 single point on a slab in our DFT code, with a search for lower electronic states, 2 runs (90 to 128 atoms): 182 to 484 s each on 16 vCPUs (AMD EPYC, Intel Xeon).", "optB88-vdW single point on a slab in our DFT code, with a search for lower electronic states, 2 runs (90 to 128 atoms): 87 to 248 s each on 16 vCPUs (AMD EPYC, Intel Xeon).", "RPBE single point on a slab in our DFT code, with a search for lower electronic states, 2 runs (90 to 128 atoms): 79 to 86 s each on 16 vCPUs (AMD EPYC).", "searches for saddles and their ends with a learned potential, and not DFT (128 atoms): 26 s on one shared H100.", "rev-vdW-DF2 force constants of an adsorbate by finite differences in our DFT code, 7 runs (128 atoms): 771 to 1,692 s each on 16 vCPUs (AMD EPYC, Intel Xeon)."]}